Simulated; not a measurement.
{"material": "amorphous SiO₂/largely crystalline HfO₂ with an oxide layer of 50% Dy and 50% P", "family": "dipole layers between amorphous silica and largely crystalline hafnia", "design": {"dopant": "Dy", "codopant": "P", "share": 50}, "added_cations_1e14_per_cm2": {"Dy": 3.63, "P": 3.63}, "method": "Learned potentials made this structure. NEP89 quenched the two films, and PET-MAD relaxed them, and then, with every mass set to 25 u, melted the middle of the stack at 5000 K, held it at 3200 K for 4.5 ps, cooled it to 1400 K in 9 ps and then to 100 K, and relaxed it. r²SCAN in our DFT code at 500 eV (PAW, Γ point, dipole correction) then relaxed it for up to 12 steps, towards 0.12 eV/Å. Atoms tagged 0 stayed where the potentials put them, and those tagged 2 moved as one body. The undoped stacks' and crystalline oxides' values were calculated beforehand in our DFT code, with the same PAW files. A threshold shift is the vacuum step of a blank, which is the same stack with a layer of HfO₂, less this stack's. The learned potential is poor for open 4f shells, so it melted Y in place of Dy, and only the DFT relaxation tells the two apart. There Dy is trivalent, with its 4f electrons held in the core, so their levels are left out of the gap. In trials with P alone, no chain of bonds joined the silica to the hafnia in 3 of 16 cells. The shift of such a cell is that of two separate faces with the oxide between them, and not of a bonded gate stack.", "check_against_measurements": "This method missed its check: for six elements, differences between mean shifts were 0.32 V off, where 0.25 was allowed and predicting no change gives 0.44. That supports a large change's direction, and not its size. The other quantities are unchecked. Measured with Dy alone, in other stacks: about −0.25 V from a 1 nm cap, of which an unknown share reached the interface (Van Elshocht et al., Journal of Vacuum Science and Technology B 27, 209, 2009). No measured shift was compared for P.", "limits": "There is no silicon channel, gate metal or fixed charge, and the layer was put at the interface by hand. The potentials have no explicit long-range electrostatics. PET-MAD's energies favour large dipoles more than r²SCAN's do, so it probably exaggerates differences between layers. The slab's free faces can set its gap. The melt's height is fixed by an assumed volume for each oxide, which the added thickness mostly repeats.", "note": "This is one small glass. Its step scatters from glass to glass by 0.6 to 1.2 V, depending on the layer, so only the mean of many is a prediction. A state's shares are as our DFT code divides it among the atoms, and another division would give other shares.", "caution": "Some of these results are doubtful; see the notes after them.", "zero_of_the_shifts": "The blank only adds HfO₂ to HfO₂, which should shift nothing, yet its vacuum step lies 0.26 ± 0.05 V from that of the stack with no layer, for an unknown cause. So the zero of these shifts is unsure by about that much, and those from the blank were mostly more negative than the measured ones. This layer's mean shift is negative from the blank and positive from the stack with no layer, so the calculation doesn't show which way it moves a threshold.", "threshold_shift_of_all_cells_V": {"mean": -0.204, "standard_error": 0.08, "cells": 128, "mean_from_the_stack_with_no_layer": 0.061}, "r2SCAN": {"vacuum_step_hafnia_less_silica_eV": -1.47, "slab_gap_eV": 3.982, "highest_filled_state_shares": {"O": 0.95, "Si": 0.04, "Hf": 0.0, "Dy": 0.02, "P": 0.0}, "lowest_empty_state_shares": {"O": 0.39, "Si": 0.0, "Hf": 0.6, "Dy": 0.0, "P": 0.0}, "threshold_shift_V": 0.443, "largest_force_left_eV_per_angstrom": 0.074, "dopants": {"Dy": {"effective_coordination_number": 4.9, "oxygen_bond_angstrom": 2.238, "share_of_its_oxygens_on_Si": 0.42, "share_of_its_oxygens_on_Hf": 0.32}, "P": {"effective_coordination_number": 3.95, "oxygen_bond_angstrom": 1.539, "share_of_its_oxygens_on_Si": 0.12, "share_of_its_oxygens_on_Hf": 0.56}}, "Si_O_Si_bridges": 42, "oxygens_on_one_Si": 11, "O_O_bonds": 0}, "structure_from_the_learned_potentials": {"cell_angstrom": [10.5, 10.5, 30.0], "elements": "O Si O Si O O O O O O Si O Si O O O O Si O Si O O O Si O O Si O O O O Si Si Si O O Si O Si O O O O O O O Si Si Si O Si O Si Si O Si O O O O Si O Si Si O O O O O O Si O O Hf O O O O O O O Hf O O Hf O O Hf Hf Hf Hf O O O O O Hf O O O O O Hf O Hf Hf Hf O Hf O Hf Hf O O O Hf O Hf Hf O O O O Hf O O O O O O Hf O O Hf O O Hf O O Hf Hf O O O Dy O O P Dy O O Dy O O O O P O O Dy O P O O O P O O", "tags": "100011000101101101011011100110011111000111001110001001111000010000000100112112122211122211122211212112212121122112112112212212222112221121122211111111111111111111111111", "positions_angstrom": [[0.731, 3.425, 10.409], [8.499, 0.38, 6.547], [6.005, 5.307, 8.139], [9.253, 5.872, 7.082], [7.5, 1.897, 12.148], [7.067, 3.625, 9.922], [2.183, 1.842, 8.328], [8.112, 10.235, 7.99], [0.698, 2.908, 6.407], [6.267, 8.986, 9.456], [9.8, 2.844, 7.254], [10.073, 5.75, 10.575], [0.973, 2.101, 9.446], [5.594, 0.103, 7.52], [3.655, 2.442, 11.979], [9.19, 0.063, 11.335], [1.512, 9.627, 7.996], [6.656, 8.271, 10.848], [10.091, 1.973, 8.591], [9.455, 7.092, 9.928], [4.53, 4.06, 10.065], [7.318, 10.379, 5.535], [6.938, 0.914, 9.902], [4.388, 3.842, 11.711], [6.705, 9.816, 11.918], [7.854, 5.862, 6.25], [1.434, 7.113, 6.233], [1.163, 9.574, 12.072], [2.679, 8.441, 9.99], [1.994, 0.681, 5.967], [9.397, 4.352, 7.62], [1.432, 8.272, 11.09], [0.249, 0.395, 11.736], [0.6, 4.51, 14.465], [9.207, 7.86, 16.187], [5.615, 7.365, 11.541], [5.011, 2.874, 6.332], [5.503, 6.865, 6.032], [4.252, 7.87, 6.04], [8.134, 7.644, 10.722], [1.822, 7.124, 12.077], [1.064, 0.836, 10.4], [9.069, 6.907, 8.345], [4.816, 9.271, 5.324], [0.102, 8.198, 10.148], [3.694, 5.039, 12.44], [7.333, 3.411, 11.512], [2.5, 8.381, 8.388], [2.096, 2.129, 6.723], [8.59, 2.023, 6.524], [5.514, 10.104, 13.241], [5.71, 4.23, 5.751], [5.738, 3.947, 9.015], [10.333, 4.386, 11.4], [8.811, 3.966, 11.81], [7.673, 0.571, 11.305], [0.557, 4.493, 12.867], [1.685, 7.072, 7.852], [0.053, 6.23, 6.114], [9.991, 10.393, 6.241], [1.025, 9.971, 6.466], [5.998, 3.874, 12.311], [6.66, 10.376, 8.702], [6.28, 5.552, 6.538], [3.852, 8.416, 7.506], [5.303, 1.534, 5.45], [3.381, 3.003, 6.298], [5.571, 2.79, 7.876], [1.128, 8.597, 5.638], [10.142, 3.556, 15.339], [5.718, 0.02, 5.897], [2.946, 6.941, 5.547], [1.275, 4.932, 21.066], [7.826, 7.352, 17.889], [6.464, 9.097, 22.856], [3.729, 9.345, 16.617], [9.532, 7.196, 19.051], [6.461, 3.85, 22.858], [0.19, 6.077, 14.922], [8.214, 3.524, 24.669], [8.214, 8.776, 24.669], [4.712, 4.965, 23.151], [2.868, 8.227, 18.759], [1.258, 10.284, 20.996], [10.044, 0.727, 20.321], [9.962, 9.099, 22.853], [1.22, 1.082, 24.616], [8.212, 10.213, 23.143], [1.69, 3.807, 19.39], [2.877, 1.065, 20.531], [9.556, 3.545, 17.247], [9.966, 1.124, 22.662], [4.714, 1.082, 24.616], [2.96, 3.852, 22.858], [4.408, 5.854, 17.07], [2.127, 4.204, 15.074], [4.714, 10.212, 23.144], [4.574, 0.007, 21.029], [1.211, 3.522, 24.676], [0.86, 7.047, 17.106], [4.815, 7.791, 20.721], [6.463, 6.375, 22.666], [2.962, 7.628, 24.248], [7.744, 2.819, 16.718], [2.962, 2.375, 24.243], [6.402, 6.47, 20.6], [9.963, 2.378, 24.244], [2.913, 5.402, 19.076], [0.725, 8.295, 18.763], [1.208, 8.775, 24.67], [1.213, 4.963, 23.151], [10.045, 5.908, 20.517], [7.209, 8.126, 19.721], [2.965, 1.128, 22.656], [8.263, 10.387, 20.987], [3.156, 6.731, 20.576], [4.708, 3.522, 24.672], [6.339, 9.907, 20.3], [5.796, 9.347, 16.266], [9.966, 3.847, 22.857], [8.206, 1.085, 24.613], [1.138, 7.391, 20.476], [1.219, 6.335, 24.62], [1.211, 10.215, 23.143], [8.188, 5.396, 21.041], [2.967, 6.378, 22.664], [2.961, 9.103, 22.861], [9.962, 6.374, 22.666], [8.214, 6.334, 24.622], [2.929, 0.172, 18.645], [7.695, 0.96, 17.701], [6.461, 1.125, 22.657], [4.714, 8.772, 24.669], [6.464, 7.626, 24.248], [1.557, 3.178, 17.296], [9.362, 1.882, 18.535], [9.963, 7.63, 24.245], [4.774, 5.211, 20.867], [6.682, 5.759, 18.712], [6.461, 2.377, 24.241], [8.215, 4.964, 23.149], [4.713, 6.332, 24.626], [3.481, 2.781, 19.632], [6.584, 1.066, 19.23], [2.755, 0.988, 13.167], [4.057, 9.579, 12.827], [10.272, 4.48, 18.994], [10.141, 6.671, 16.248], [5.922, 2.693, 15.178], [5.332, 1.13, 13.732], [6.115, 0.833, 16.374], [4.789, 4.383, 18.598], [7.528, 9.408, 17.402], [9.179, 5.606, 16.91], [10.216, 9.934, 18.817], [5.141, 9.379, 18.523], [5.278, 6.159, 15.873], [6.036, 4.92, 15.399], [2.428, 1.728, 15.298], [3.849, 7.095, 12.735], [1.045, 2.159, 20.328], [3.65, 9.424, 18.151], [4.0, 3.198, 16.535], [0.58, 1.379, 12.924], [6.225, 9.229, 14.379], [2.533, 3.023, 16.062], [6.34, 7.256, 16.416], [4.518, 6.921, 14.818]]}, "structure_after_r2SCAN": {"cell_angstrom": [10.5, 10.5, 30.0], "elements": "O Si O Si O O O O O O Si O Si O O O O Si O Si O O O Si O O Si O O O O Si Si Si O O Si O Si O O O O O O O Si Si Si O Si O Si Si O Si O O O O Si O Si Si O O O O O O Si O O Hf O O O O O O O Hf O O Hf O O Hf Hf Hf Hf O O O O O Hf O O O O O Hf O Hf Hf Hf O Hf O Hf Hf O O O Hf O Hf Hf O O O O Hf O O O O O O Hf O O Hf O O Hf O O Hf Hf O O O Dy O O P Dy O O Dy O O O O P O O Dy O P O O O P O O", "tags": "100011000101101101011011100110011111000111001110001001111000010000000100112112122211122211122211212112212121122112112112212212222112221121122211111111111111111111111111", "positions_angstrom": [[0.77, 3.397, 10.345], [8.499, 0.38, 6.547], [6.005, 5.307, 8.139], [9.253, 5.872, 7.082], [7.57, 1.822, 12.145], [7.076, 3.59, 9.904], [2.183, 1.842, 8.328], [8.112, 10.235, 7.99], [0.698, 2.908, 6.407], [6.302, 8.949, 9.403], [9.8, 2.844, 7.254], [10.083, 5.69, 10.54], [0.979, 2.06, 9.428], [5.594, 0.103, 7.52], [3.706, 2.29, 11.876], [9.206, -0.027, 11.321], [1.512, 9.627, 7.996], [6.675, 8.191, 10.774], [10.091, 1.973, 8.591], [9.481, 7.049, 9.92], [4.532, 4.045, 10.06], [7.318, 10.379, 5.535], [6.926, 0.888, 9.921], [4.403, 3.717, 11.685], [6.74, 9.702, 11.844], [7.854, 5.862, 6.25], [1.434, 7.113, 6.233], [1.207, 9.52, 12.047], [2.704, 8.421, 9.984], [1.994, 0.681, 5.967], [9.397, 4.352, 7.62], [1.478, 8.206, 11.085], [0.261, 0.325, 11.713], [0.741, 4.214, 14.343], [9.428, 7.535, 16.113], [5.623, 7.258, 11.42], [5.011, 2.874, 6.332], [5.503, 6.865, 6.032], [4.252, 7.87, 6.04], [8.161, 7.585, 10.711], [1.868, 7.05, 12.062], [1.051, 0.786, 10.372], [9.069, 6.907, 8.345], [4.816, 9.271, 5.324], [0.139, 8.134, 10.161], [3.696, 4.881, 12.456], [7.36, 3.334, 11.483], [2.5, 8.381, 8.388], [2.096, 2.129, 6.723], [8.59, 2.023, 6.524], [5.552, 9.888, 13.141], [5.71, 4.23, 5.751], [5.738, 3.947, 9.015], [10.357, 4.318, 11.34], [8.836, 3.903, 11.774], [7.695, 0.495, 11.291], [0.644, 4.33, 12.761], [1.685, 7.072, 7.852], [0.053, 6.23, 6.114], [9.991, 10.393, 6.241], [1.025, 9.971, 6.466], [6.009, 3.739, 12.281], [6.66, 10.376, 8.702], [6.28, 5.552, 6.538], [3.852, 8.416, 7.506], [5.303, 1.534, 5.45], [3.381, 3.003, 6.298], [5.571, 2.79, 7.876], [1.128, 8.597, 5.638], [10.279, 3.251, 15.199], [5.718, 0.02, 5.897], [2.946, 6.941, 5.547], [1.481, 4.448, 20.891], [8.018, 6.981, 17.76], [6.675, 8.579, 22.672], [3.884, 8.93, 16.463], [9.721, 6.803, 18.953], [6.672, 3.333, 22.674], [0.372, 5.774, 14.83], [8.425, 3.006, 24.485], [8.425, 8.258, 24.485], [4.923, 4.447, 22.967], [3.065, 7.784, 18.613], [1.458, 9.797, 20.796], [10.248, 0.291, 20.137], [10.174, 8.581, 22.669], [1.431, 0.564, 24.432], [8.423, 9.696, 22.959], [1.894, 3.342, 19.215], [3.083, 0.612, 20.357], [9.701, 3.181, 17.101], [10.177, 0.606, 22.478], [4.925, 0.564, 24.432], [3.171, 3.334, 22.674], [4.608, 5.535, 16.958], [2.269, 3.852, 14.918], [4.925, 9.694, 22.96], [4.779, -0.46, 20.848], [1.422, 3.004, 24.492], [1.059, 6.645, 17.031], [4.995, 7.295, 20.562], [6.674, 5.857, 22.482], [3.173, 7.11, 24.064], [7.863, 2.501, 16.602], [3.173, 1.858, 24.059], [6.598, 6.007, 20.428], [10.174, 1.86, 24.06], [3.108, 4.932, 18.897], [0.925, 7.893, 18.68], [1.42, 8.258, 24.486], [1.424, 4.445, 22.967], [10.242, 5.445, 20.341], [7.389, 7.696, 19.589], [3.176, 0.611, 22.472], [8.482, 9.927, 20.809], [3.346, 6.247, 20.407], [4.92, 3.004, 24.488], [6.555, 9.512, 20.106], [5.945, 8.988, 16.128], [10.177, 3.33, 22.673], [8.417, 0.568, 24.429], [1.348, 6.912, 20.349], [1.43, 5.817, 24.436], [1.423, 9.697, 22.959], [8.39, 4.911, 20.864], [3.178, 5.86, 22.48], [3.172, 8.585, 22.677], [10.174, 5.856, 22.482], [8.426, 5.816, 24.438], [3.092, -0.272, 18.484], [7.87, 0.59, 17.521], [6.672, 0.607, 22.473], [4.925, 8.254, 24.485], [6.675, 7.108, 24.064], [1.72, 2.786, 17.128], [9.558, 1.475, 18.334], [10.174, 7.113, 24.061], [4.991, 4.722, 20.676], [6.896, 5.341, 18.533], [6.672, 1.859, 24.057], [8.426, 4.446, 22.965], [4.924, 5.814, 24.442], [3.683, 2.324, 19.45], [6.791, 0.684, 19.073], [2.812, 0.782, 13.008], [4.091, 9.382, 12.722], [10.469, 4.053, 18.826], [10.334, 6.329, 16.166], [6.078, 2.396, 15.053], [5.388, 0.909, 13.609], [6.283, 0.476, 16.212], [4.995, 3.97, 18.409], [7.684, 9.052, 17.279], [9.348, 5.264, 16.79], [10.392, 9.516, 18.638], [5.315, 8.96, 18.36], [5.449, 5.849, 15.747], [6.18, 4.613, 15.24], [2.593, 1.377, 15.146], [3.915, 6.938, 12.691], [1.255, 1.697, 20.169], [3.821, 8.984, 17.995], [4.154, 2.878, 16.359], [0.62, 1.296, 12.9], [6.281, 8.958, 14.217], [2.687, 2.675, 15.898], [6.55, 6.919, 16.27], [4.689, 6.659, 14.727]]}, "notes_on_the_results": {"known_limit": "Where our DFT code holds a lanthanide's 4f shell in the core, it uses pslibrary's PAW files with an added f projector. That projector was set by agreement with VASP, so a repeat in VASP isn't wholly independent. "}, "run_times": ["melt and quench of 2 cells with the learned potential PET-MAD, 64 runs (168 atoms): 2,572 to 6,268 s each on 4 vCPUs (AMD EPYC, Intel Xeon).", "r²SCAN relaxation in our DFT code, 128 runs (168 atoms): 143 to 1,090 s each on 16 vCPUs (AMD EPYC, Intel Xeon).", "HSE06 single point in our DFT code, 4 runs (168 atoms): 658 to 1,428 s each on 16 vCPUs (AMD EPYC, Intel Xeon)."]}